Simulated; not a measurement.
{"formula": "NaNpGeO5", "space_group": "C2/c", "property": "relaxed structure and formation energy", "method": {"name": "r²SCAN", "program": "dft", "known_error": "On compounds of Pa to Cm in our tests, with or without rVV10, it missed over 50 measured formation enthalpies by 0.07 to 0.08 eV per atom and 147 volumes by 2.2% on average."}, "notes": ["A learned potential took the relaxation's first steps, and DFT finished it. No distortion of lower symmetry was looked for, except any that an order of spins or orbitals brings, so the crystal may be unstable against one.", "The values with spin–orbit coupling rest on a further run, with no atom moved and the spins started along c. All the others leave it out. With Pa to Cm we haven't tested the coupling's effect on the formation energy against measurement, and it can differ much between functionals and between programs.", "The hull is built from a list of measured and predicted phases of these elements, in the same method. Most of those were relaxed by a learned potential and then loosely by DFT, which in a few left the potential's cell as it was.", "In our tests the cohesive energies of Th to Cm missed by up to 1 eV per atom.", "A label such as O1 counts that element's sites, in the structure's order.", "The formation energy is relative to bcc Na, α-Np, diamond Ge and O₂ molecules.", "Our list of phases has no other structure of this formula, so none was compared.", "A partly filled 5f shell has several states in r²SCAN, and a calculation can end in one that is up to 0.1 eV per atom above the lowest, with another gap and another ranking of the magnetic orders.", "The moments on neptunium are the spins alone, without the orbital moment, which opposes the spin and is usually as large or larger. The real moments on neptunium, and their order, may be quite different, or they may vanish.", "Neptunium has no stable isotope, so this crystal is radioactive.", "With spin–orbit coupling a gap in r²SCAN is usually too narrow, so it needn't be nearer the real one than the gap without.", "r²SCAN can choose the wrong magnetic order, or give one to a crystal that really has none."], "structure": {"cell": {"a": 6.988, "b": 9.324, "c": 7.798, "beta": 113.67}, "sites": [["Na", "4e", 0, 0.3325, 0.25], ["Np", "4a", 0, 0, 0], ["Ge", "4e", 0, 0.6817, 0.25], ["O", "4e", 0, 0.0781, 0.25], ["O", "8f", 0.1107, 0.2109, 0.6293], ["O", "8f", 0.1818, 0.4364, 0.9092]], "relaxed_in": "r²SCAN", "before_relaxation": {"source": "a calculated one from the Alexandria database", "space_group": "C2/c", "cell": {"a": 7.202, "b": 9.362, "c": 7.886, "beta": 114.47}, "sites": [["Na", "4e", 0, 0.3307, 0.25], ["Np", "4a", 0, 0, 0], ["Ge", "4e", 0, 0.6796, 0.25], ["O", "4e", 0, 0.0752, 0.25], ["O", "8f", 0.0998, 0.2116, 0.6225], ["O", "8f", 0.1854, 0.4393, 0.9045]]}}, "values": {"formation_energy_eV_per_atom": -2.517, "energy_above_hull_meV_per_atom": 45, "cohesive_energy_eV_per_atom": 5.46, "band_gap_eV": 1.19, "gap_is_direct": true, "least_direct_gap_eV": 1.19, "density_g_per_cm3": 5.89, "volume_Å3_per_atom": 14.54, "magnetic_order": "antiferromagnetic", "kind_of_order_is_decided_in_this_method": true, "net_moment_μB_per_formula_unit": 0.0, "formation_energy_with_spin_orbit_eV_per_atom": -2.537, "band_gap_with_spin_orbit_eV": 0.81, "dimensions_of_bonding": 3, "is_polar": false, "nearest_neighbours_Å": {"Ge–O": 1.75, "Np–O": 2.08, "Na–O": 2.37}, "neighbours": {"Na": "7 O (5 at 2.37 to 2.56 and 2 at 2.97 Å) [2 more O at 3.51 Å]", "Np": "6 O (2 at 2.08, 2 at 2.13 and 2 at 2.20 Å) [NpO₆ octahedron]", "Ge": "4 O (2 at 1.75 and 2 at 1.76 Å) [GeO₄ tetrahedron, angles 103 to 113°]", "O1": "2 Np at 2.08 Å (139° apart) and 1 Na at 2.37 Å", "O2": "1 Ge at 1.75 Å, 1 Np at 2.20 Å and 2 Na at 2.53 and 2.97 Å", "O3": "1 Ge at 1.76 Å, 1 Np at 2.13 Å and 1 Na at 2.56 Å"}, "shortest_distances_of_other_pairs_Å": {"Na–Ge": 3.26, "Np–Ge": 3.55, "Na–Np": 3.6, "Np–Np": 3.9}, "lowest_mixture_of_other_formulas": [{"formula": "Na2NpGeO6", "space_group": "P4_2/m", "share_of_atoms": 0.625, "formation_energy_eV_per_atom": -2.447, "structure_is_by_analogy": true}, {"formula": "GeO2", "space_group": "P4_2/mnm", "share_of_atoms": 0.188, "formation_energy_eV_per_atom": -1.818, "structure_is_from": "the Materials Project"}, {"formula": "NpO2", "space_group": "Fm-3m", "share_of_atoms": 0.188, "formation_energy_eV_per_atom": -3.689, "structure_is_from": "the Materials Project"}], "energy_above_that_mixture_meV_per_atom": 45}, "notes_on_the_results": {"notes": ["Through its 7 O, Na shares edges with 2 Na, 4 Np and 1 Ge, and corners with 4 Ge. Through its 6 O, Np shares edges with 4 Na, and corners with 2 Np (Np–O–Np 139°) and 4 Ge. Through its 4 O, Ge shares an edge with 1 Na, and corners with 4 Na and 4 Np.", "The band gap is direct, at Γ. The valence bands are as high at a point near k = (0.32, 0.36, −0.18), to within 0.01 eV. r²SCAN puts the filled 5f levels of neptunium too high and the empty ones too low, so the real gap may be much wider than r²SCAN's, as it was by 1.5 to 2 eV in our tests of three dioxides. Here k is in the reciprocal axes of the conventional cell."]}, "run_times": {"relaxation_and_ground_state": ["The learned potential PET-OMat, first guess at the structure, which DFT may not use (16 atoms): 10 s on 4 vCPUs (AMD EPYC).", "r²SCAN single point, 4 runs (16 atoms): from 18 s (48 k-points, light settings) to 89 s (45 k-points, spin-polarised) on 4 vCPUs (Intel Xeon), summing to 4.1 min.", "r²SCAN single point, 18 runs (spin-polarised): from 22 s (32 atoms, 24 k-points, light settings) to 2.0 min (32 atoms, 32 k-points, light settings) on 16 vCPUs (Intel Xeon), summing to 17 min.", "r²SCAN relaxation, 2 runs (16 atoms, spin-polarised): 4.5 min (100 k-points, 9 steps) and 5.7 min (160 k-points, 6 steps) on 16 vCPUs (Intel Xeon).", "r²SCAN single point with band energies, 3 runs (16 atoms, spin-polarised): from 43 s (30 k-points, bands at 18 k-points) to 1.8 min (160 k-points, bands at 81 k-points) on 16 vCPUs (Intel Xeon), summing to 3.9 min.", "r²SCAN+SOC single point with band energies, 2 runs (16 atoms, 30 k-points): 3.5 min (bands at 18 k-points) and 11 min (with a search for the band edges over many further k-points) on 16 vCPUs (Intel Xeon).", "Together these used 12 vCPU-hours."]}}